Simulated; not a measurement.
{"material": "amorphous SiO₂/largely crystalline HfO₂ with an oxide layer of 50% Al and 50% Hg", "family": "dipole layers between amorphous silica and largely crystalline hafnia", "design": {"dopant": "Hg", "codopant": "Al", "share": 50}, "added_cations_1e14_per_cm2": {"Al": 3.63, "Hg": 3.63}, "method": "Learned potentials made this structure. NEP89 quenched the two films, and PET-MAD relaxed them, and then, with every mass set to 25 u, melted the middle of the stack at 5000 K, held it at 3200 K for 4.5 ps, cooled it to 1400 K in 9 ps and then to 100 K, and relaxed it. r²SCAN at 500 eV (PAW, Γ point, dipole correction) then relaxed it for up to 12 steps, towards 0.12 eV/Å. Atoms tagged 0 stayed where the potentials put them, and those tagged 2 moved as one body. The undoped stacks' and crystalline oxides' values were calculated beforehand in the DFT code, with the same PAW files. A threshold shift is the vacuum step of a blank, which is the same stack with a layer of HfO₂, less this stack's.", "check_against_measurements": "This method missed its check: for six elements, differences between mean shifts were 0.32 V off, where 0.25 was allowed and predicting no change gives 0.44. That supports a large change's direction, and not its size. The other quantities are unchecked. Measured with Al alone, in other stacks: +40 mV for each 10¹⁴/cm² (Suarez-Segovia et al., IEEE Electron Device Letters), and +0.12 V for 0.56 nm of its oxide (Zheng et al., IEEE Transactions on Electron Devices, 2022). No measured shift was compared for Hg.", "limits": "There is no silicon channel, gate metal or fixed charge, and the layer was put at the interface by hand. The potentials have no explicit long-range electrostatics. PET-MAD's energies favour large dipoles more than r²SCAN's do, so it probably exaggerates differences between layers. The slab's free faces can set its gap. The melt's height is fixed by an assumed volume for each oxide, which the added thickness mostly repeats.", "note": "This is one small glass. Its step scatters from glass to glass by 0.6 to 1.2 V, depending on the layer, so only the mean of many is a prediction. A state's shares are as the DFT code divides it among the atoms, and another division would give other shares.", "zero_of_the_shifts": "The blank only adds HfO₂ to HfO₂, which should shift nothing, yet its vacuum step lies 0.26 ± 0.05 V from that of the stack with no layer, for an unknown cause. So the zero of these shifts is unsure by about that much, and those from the blank were mostly more negative than the measured ones.", "threshold_shift_of_all_cells_V": {"mean": -0.323, "standard_error": 0.075, "cells": 103, "mean_from_the_stack_with_no_layer": -0.052}, "left_out_of_the_mean_because": "the gap was under 0.2 eV", "r2SCAN": {"vacuum_step_hafnia_less_silica_eV": -1.324, "slab_gap_eV": 0.022, "highest_filled_state_shares": {"O": 0.73, "Si": 0.01, "Hf": 0.03, "Hg": 0.23, "Al": 0.01}, "lowest_empty_state_shares": {"O": 0.9, "Si": 0.0, "Hf": 0.03, "Hg": 0.06, "Al": 0.01}, "threshold_shift_V": -0.351, "largest_force_left_eV_per_angstrom": 0.117, "dopants": {"Al": {"effective_coordination_number": 4.37, "oxygen_bond_angstrom": 1.819, "share_of_its_oxygens_on_Si": 0.21, "share_of_its_oxygens_on_Hf": 0.71}, "Hg": {"effective_coordination_number": 4.43, "oxygen_bond_angstrom": 2.397, "share_of_its_oxygens_on_Si": 0.79, "share_of_its_oxygens_on_Hf": 0.26}}, "Si_O_Si_bridges": 43, "oxygens_on_one_Si": 10, "O_O_bonds": 0}, "structure_from_the_learned_potentials": {"cell_angstrom": [10.5, 10.5, 29.0], "elements": "O O O Si O O O Si Si Si O O O O Si O O O O O O O O O O Si Si O O O Si Si O Si O O Si O O O Si Si Si O Si O O Si O O O O O O O O Si O Si O O Si Si O Si O Si Si O Si O O O Hf O O Hf O O Hf O O O Hf O O Hf Hf Hf O O Hf Hf O O O Hf Hf O O O O O O O Hf O Hf Hf Hf O O O O O O O Hf O O Hf O O Hf O Hf O O O Hf Hf O Hf O O O O O O O O Hf Hf O O O Hg Al O O Hg O Al O Al O Al Hg Hg O O O", "tags": "100111011010110110000010100110101110001000001010011100100010110000110111221221111112122221112211212222122111121212221111221121111111212112222121111111111111111111", "positions_angstrom": [[8.192, 1.534, 12.004], [8.244, 7.063, 5.212], [1.873, 1.411, 7.031], [6.502, 1.283, 15.235], [0.587, 6.376, 12.518], [2.222, 6.241, 10.241], [1.326, 9.439, 7.3], [7.149, 6.205, 11.022], [0.107, 3.033, 9.488], [7.905, 9.722, 8.507], [5.858, 2.43, 11.319], [9.821, 8.393, 6.49], [8.311, 6.139, 12.105], [4.581, 3.942, 13.149], [4.308, 3.884, 6.42], [10.332, 1.312, 13.456], [6.039, 5.109, 11.347], [9.495, 9.501, 8.837], [7.973, 9.884, 5.296], [5.726, 4.216, 5.697], [7.394, 2.097, 5.564], [3.8, 10.243, 7.525], [9.413, 3.744, 12.983], [7.485, 3.846, 7.613], [7.546, 5.929, 9.459], [7.238, 3.66, 6.0], [0.405, 1.994, 6.78], [1.72, 3.374, 9.289], [6.601, 7.712, 11.171], [1.698, 5.361, 7.767], [6.024, 9.175, 10.904], [2.68, 9.256, 8.148], [3.856, 3.916, 10.631], [2.991, 9.554, 11.083], [10.444, 2.32, 10.942], [7.784, 0.582, 7.626], [1.443, 4.853, 6.236], [3.001, 4.612, 5.726], [6.068, 1.625, 13.717], [8.394, 4.509, 5.222], [8.338, 4.94, 8.471], [3.43, 1.327, 7.42], [1.965, 6.646, 8.706], [0.536, 7.417, 8.763], [6.61, 1.335, 12.257], [4.382, 4.26, 8.024], [9.511, 4.246, 9.409], [0.031, 8.687, 7.893], [7.431, 8.528, 7.468], [2.256, 9.746, 9.636], [3.149, 0.326, 11.988], [6.269, 10.256, 12.062], [0.649, 3.451, 6.143], [0.347, 5.81, 5.433], [6.888, 9.818, 9.698], [4.195, 2.248, 6.333], [9.213, 5.822, 5.748], [9.158, 5.789, 7.375], [5.124, 3.839, 11.635], [9.852, 1.128, 5.9], [3.188, 6.076, 12.637], [3.28, 4.808, 13.66], [8.248, 0.815, 6.072], [3.086, 7.684, 8.087], [8.273, 8.459, 6.053], [10.147, 2.132, 8.176], [1.986, 6.74, 11.807], [3.384, 3.442, 9.192], [3.798, 1.894, 8.893], [9.596, 2.274, 12.384], [2.15, 8.364, 11.826], [4.459, 8.999, 10.623], [9.236, 1.031, 21.512], [5.312, 9.868, 22.213], [6.885, 2.922, 19.699], [4.039, 2.725, 23.411], [5.512, 6.188, 21.901], [9.602, 7.949, 21.208], [7.338, 6.795, 20.821], [3.55, 4.751, 19.299], [2.031, 6.43, 20.108], [0.98, 2.327, 20.064], [9.338, 1.472, 18.44], [2.932, 7.751, 23.157], [0.101, 7.759, 17.733], [1.144, 4.401, 21.718], [5.406, 2.655, 21.87], [7.866, 0.988, 23.049], [0.474, 6.397, 21.7], [7.8, 6.262, 18.128], [7.446, 3.651, 17.48], [9.835, 9.56, 17.936], [2.692, 4.404, 23.02], [3.493, 9.706, 23.606], [8.964, 3.759, 21.184], [4.966, 6.145, 19.863], [0.074, 2.599, 21.978], [2.528, 1.03, 19.563], [6.111, 8.136, 22.702], [6.96, 5.976, 23.398], [3.898, 4.308, 21.375], [6.426, 4.374, 21.494], [3.552, 5.429, 15.116], [8.826, 9.509, 23.011], [1.238, 8.346, 22.248], [0.759, 6.063, 18.526], [6.37, 0.781, 18.292], [4.52, 6.36, 16.506], [8.246, 4.626, 19.245], [8.087, 7.61, 22.572], [1.974, 1.411, 17.763], [9.235, 2.658, 23.53], [4.419, 8.423, 15.752], [1.561, 2.734, 23.583], [1.662, 6.159, 23.462], [1.216, 0.742, 22.042], [5.468, 8.044, 17.958], [7.132, 8.024, 19.167], [0.522, 10.063, 19.572], [1.852, 4.326, 18.246], [10.323, 9.838, 21.449], [3.966, 7.778, 21.499], [8.41, 9.587, 19.545], [7.756, 1.078, 19.563], [6.25, 0.045, 23.788], [5.67, 2.682, 17.918], [10.176, 10.346, 16.103], [3.146, 9.714, 19.221], [3.108, 6.717, 17.915], [3.939, 7.971, 19.416], [0.504, 2.702, 18.063], [2.032, 0.965, 14.962], [7.998, 4.302, 22.896], [5.73, 9.07, 20.264], [6.529, 0.927, 21.484], [9.959, 5.787, 19.97], [6.629, 10.128, 15.35], [6.76, 2.74, 23.379], [9.39, 6.034, 22.908], [3.916, 0.929, 21.535], [4.117, 6.016, 23.42], [9.504, 5.65, 13.539], [2.791, 1.124, 23.181], [4.034, 2.621, 19.308], [8.661, 4.983, 15.428], [9.806, 4.413, 17.969], [2.432, 1.995, 12.856], [8.089, 6.546, 16.275], [7.938, 1.958, 15.447], [1.979, 3.857, 13.575], [8.724, 9.355, 14.629], [5.31, 1.888, 16.137], [0.316, 1.227, 15.17], [9.081, 7.24, 14.881], [8.675, 3.381, 16.195], [6.408, 6.926, 15.816], [6.17, 8.694, 16.349], [3.185, 9.956, 15.453], [9.671, 9.132, 12.036], [10.37, 2.679, 16.087], [7.928, 8.62, 17.182], [4.789, 4.62, 17.658]]}, "structure_after_r2SCAN": {"cell_angstrom": [10.5, 10.5, 29.0], "elements": "O O O Si O O O Si Si Si O O O O Si O O O O O O O O O O Si Si O O O Si Si O Si O O Si O O O Si Si Si O Si O O Si O O O O O O O O Si O Si O O Si Si O Si O Si Si O Si O O O Hf O O Hf O O Hf O O O Hf O O Hf Hf Hf O O Hf Hf O O O Hf Hf O O O O O O O Hf O Hf Hf Hf O O O O O O O Hf O O Hf O O Hf O Hf O O O Hf Hf O Hf O O O O O O O O Hf Hf O O O Hg Al O O Hg O Al O Al O Al Hg Hg O O O", "tags": "100111011010110110000010100110101110001000001010011100100010110000110111221221111112122221112211212222122111121212221111221121111111212112222121111111111111111111", "positions_angstrom": [[8.352, 1.378, 12.027], [8.244, 7.063, 5.212], [1.873, 1.411, 7.031], [6.911, 1.166, 15.179], [0.813, 6.239, 12.476], [2.324, 6.211, 10.21], [1.326, 9.439, 7.3], [7.259, 6.142, 11.033], [0.138, 3.043, 9.47], [7.905, 9.722, 8.507], [5.964, 2.227, 11.302], [9.821, 8.393, 6.49], [8.504, 6.193, 12.037], [4.78, 3.829, 13.108], [4.308, 3.884, 6.42], [10.6, 1.274, 13.394], [6.36, 4.865, 11.378], [9.495, 9.501, 8.837], [7.973, 9.884, 5.296], [5.726, 4.216, 5.697], [7.394, 2.097, 5.564], [3.8, 10.243, 7.525], [9.522, 3.655, 12.962], [7.485, 3.846, 7.613], [7.574, 5.962, 9.444], [7.238, 3.66, 6.0], [0.405, 1.994, 6.78], [1.761, 3.411, 9.325], [6.516, 7.56, 11.229], [1.698, 5.361, 7.767], [6.076, 9.067, 10.939], [2.68, 9.256, 8.148], [4.032, 3.863, 10.617], [3.058, 9.526, 11.066], [10.513, 2.283, 10.903], [7.784, 0.582, 7.626], [1.443, 4.853, 6.236], [3.001, 4.612, 5.726], [6.286, 1.519, 13.733], [8.394, 4.509, 5.222], [8.338, 4.94, 8.471], [3.43, 1.327, 7.42], [1.965, 6.646, 8.706], [0.536, 7.417, 8.763], [6.762, 1.181, 12.256], [4.382, 4.26, 8.024], [9.526, 4.245, 9.407], [0.031, 8.687, 7.893], [7.431, 8.528, 7.468], [2.266, 9.725, 9.654], [3.193, 0.297, 11.986], [6.384, 10.105, 12.126], [0.649, 3.451, 6.143], [0.347, 5.81, 5.433], [6.974, 9.721, 9.766], [4.195, 2.248, 6.333], [9.213, 5.822, 5.748], [9.158, 5.789, 7.375], [5.315, 3.685, 11.592], [9.852, 1.128, 5.9], [3.418, 6.024, 12.59], [3.551, 4.777, 13.634], [8.248, 0.815, 6.072], [3.086, 7.684, 8.087], [8.273, 8.459, 6.053], [10.147, 2.132, 8.176], [2.19, 6.678, 11.78], [3.426, 3.446, 9.198], [3.798, 1.894, 8.893], [9.735, 2.189, 12.361], [2.305, 8.302, 11.84], [4.524, 9.025, 10.574], [9.89, 0.912, 21.423], [5.967, 9.749, 22.123], [7.487, 2.812, 19.666], [4.693, 2.606, 23.321], [6.166, 6.069, 21.811], [10.248, 7.825, 21.103], [7.998, 6.663, 20.707], [4.166, 4.62, 19.235], [2.673, 6.317, 20.028], [1.579, 2.203, 19.956], [9.981, 1.268, 18.351], [3.586, 7.632, 23.067], [0.702, 7.673, 17.625], [1.798, 4.282, 21.628], [6.06, 2.536, 21.781], [8.52, 0.869, 22.959], [1.129, 6.278, 21.611], [8.317, 6.13, 18.039], [8.104, 3.487, 17.482], [10.406, 9.466, 17.834], [3.346, 4.285, 22.93], [4.147, 9.587, 23.516], [9.632, 3.679, 21.08], [5.592, 6.034, 19.753], [0.728, 2.48, 21.888], [3.138, 0.919, 19.474], [6.766, 8.018, 22.612], [7.615, 5.857, 23.308], [4.552, 4.189, 21.285], [7.081, 4.255, 21.404], [3.942, 5.405, 15.062], [9.48, 9.39, 22.921], [1.892, 8.227, 22.158], [1.445, 5.996, 18.397], [7.006, 0.694, 18.238], [5.034, 6.235, 16.428], [8.816, 4.58, 19.223], [8.741, 7.491, 22.482], [2.531, 1.279, 17.669], [9.889, 2.539, 23.44], [4.883, 8.402, 15.677], [2.215, 2.615, 23.493], [2.317, 6.04, 23.372], [1.87, 0.623, 21.952], [5.989, 7.934, 17.844], [7.685, 7.899, 19.051], [1.122, 9.921, 19.48], [2.48, 4.211, 18.155], [10.978, 9.719, 21.359], [4.62, 7.659, 21.409], [8.991, 9.448, 19.421], [8.402, 0.962, 19.504], [6.904, -0.074, 23.698], [6.258, 2.571, 17.871], [10.592, 10.231, 15.97], [3.754, 9.61, 19.158], [3.623, 6.625, 17.822], [4.508, 7.853, 19.349], [1.087, 2.6, 17.977], [2.416, 0.885, 14.882], [8.652, 4.183, 22.806], [6.339, 8.934, 20.163], [7.183, 0.808, 21.394], [10.562, 5.823, 19.862], [7.138, 10.039, 15.299], [7.414, 2.622, 23.289], [10.045, 5.915, 22.818], [4.57, 0.81, 21.445], [4.771, 5.897, 23.33], [9.72, 5.588, 13.436], [3.446, 1.005, 23.091], [4.638, 2.505, 19.215], [9.106, 4.939, 15.429], [10.458, 4.361, 18.06], [2.627, 2.032, 12.787], [8.574, 6.555, 16.231], [8.326, 1.915, 15.282], [2.225, 3.845, 13.626], [9.25, 9.28, 14.363], [5.772, 1.74, 16.166], [0.671, 1.139, 15.073], [9.519, 7.171, 14.776], [9.122, 3.277, 16.029], [6.875, 6.836, 15.692], [6.661, 8.601, 16.24], [3.627, 9.889, 15.307], [9.788, 9.066, 11.709], [10.804, 2.592, 16.031], [8.457, 8.43, 17.054], [5.385, 4.521, 17.555]]}, "run_times": ["melt and quench of 2 cells with the learned potential PET-MAD, 64 runs (162 atoms): 2,296 to 6,358 s each on 4 vCPUs (AMD EPYC, Intel Xeon).", "r²SCAN relaxation, 126 runs (162 atoms): 115 to 1,462 s each on 16 vCPUs (AMD EPYC, Intel Xeon).", "HSE06 single point, 4 runs (162 atoms): 617 to 666 s each on 16 vCPUs (AMD EPYC)."]}